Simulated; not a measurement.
{"defect": "La in place of Hf", "place": "10.8 Å from the electrode's outer plane at interface 2, in the monoclinic HfO₂", "stack": "monoclinic HfO₂(010) between TiN(001) electrodes with 7.5 more O per nm²", "series": ["La in place of the oxide's cation, in a stack of monoclinic HfO₂(010) between TiN(001) electrodes with 7.5 more O per nm², by its depth", "Impurities in place of the oxide's cation in the middle of the oxide, in a stack of monoclinic HfO₂(010) between TiN(001) electrodes with 7.5 more O per nm², by the element", "La in place of the oxide's cation in the middle of the oxide, for monoclinic HfO₂ between electrodes, by the electrode"], "model": "The clean cell has 304 atoms and an area of 107 Å², with sides of 10.6 and 10.7 Å. It repeats the electrode and the oxide with no vacuum, so it's a shorted capacitor with two interfaces, whose outer planes of metal are 21.9 Å apart. The electrode is 5 atomic planes of rock-salt TiN(001). It's strained by +2.5% and −3.0% in the plane, to fit the oxide, which has r²SCAN's lattice. The oxide has 8 O atoms beyond its formula for each interface. From interface 1 to 2, its planes of 8 cations have 16, 16, 16, 16, 16, 16, 16 and 16 O atoms before, between and after them. The learned potential PET-MAD annealed its faces from 2200 K, with springs that kept the electrode whole and the layers from mixing. r²SCAN took the lowest of 3 such stacks, tried 14 local disturbances on it (none of the last round lowered it by over 0.06 eV), and relaxed its atoms and period. It is one model, and a real interface has many structures.", "method": "Plane-wave PAW DFT, with waves that fade out about a cutoff of 510 eV and end at 561, a shifted 2×2×1 k-mesh and 0.2 eV of Gaussian smearing, extrapolated to none. The meta-GGA r²SCAN and the screened hybrid HSE06 each relaxed all the atoms, and the meta-GGA LAK is a single point on r²SCAN's structures. Each functional's last run had a search for lower electronic states, and a free spin unless a note says otherwise. A hybrid gives the oxide the widest gap of these, and is the least suited to the metal. The learned potential PET-MAD relaxed 14 starts at this site. r²SCAN relaxed 1 of the resulting forms, and then the lowest with its ions moved as for a higher and a lower charge. HSE06 began from r²SCAN's lowest, from any near rival of another charge, and with those moves if a level lay near the Fermi level. Before r²SCAN's lowest form was chosen, another learned potential relaxed 64 distortions of the best so far, which gave no new form to try. The lattice is the clean stack's. Every formation energy includes r²SCAN's step to a 4×4×1 mesh, which is +0.03 eV. The oxide's band edges are its bulk's in the same functional, lined up by the potential at its inner atoms. The cell is neutral, so any charge on the defect comes from the electrodes, whose Fermi level sets it. Every value is for this cell's 9.4 × 10¹³ defects per cm², with no correction to a lone defect. Inside the oxide that density favours smaller charges, lowers a positive defect's levels and raises a negative one's. No value has vibrations or temperature.", "known_errors": "Against 10 measured barriers for electrons, in stacks with stoichiometric interfaces, HSE06 was 1.34 eV off on average (42% of their size), mostly too low. That failed our check, as it did no better between like cases than predicting no change. Against 8 measured barriers for electrons, in stacks with oxidised interfaces, HSE06 was 0.80 eV off on average (25% of their size), mostly too low. That failed our check, as it did no better between like cases than predicting no change. A defect's shift of the barrier had the measured sign in 9 of 9 cases in HSE06, as a median over sites, though 7 of those medians were under 0.1 eV. No formation energy or size of a shift was checked. Where this model's barriers differ from a real gate's, a defect inside the oxide can take another charge there, and its energy differs by about its charge times that. In r²SCAN, doubling the cell's area (at one k-point) lowered the formation energies of charged defects inside the oxide by 0.07 to 0.21 eV in HfO₂ (four cases, averaging 3.5% of their mean size) and by 0.4 to 0.5 eV in SiO₂ (three, 23%). It moved two in amorphous Al₂O₃ by −0.1 and +0.7 eV, the second of which had rebuilt the small cell's glass, and two at an interface by up to 0.06 eV. A harder search, from other random starts, agreed within 0.02 eV in 22 of 23 sampled cases, and lowered one O vacancy in a glass by 1.4 eV (23%). Both used only PET-MAD. Further starts from another learned potential lowered 5 of 50 cases by over 0.1 eV, by a median of 0.4 eV (19%) and up to 4.8, and the method says whether this case had those. No search annealed, so a lower form can still be missed, above all in a glass.", "notes": ["In HSE06 the spins of far atoms differ from the clean stack's, which adds noise to that energy."], "conventions": "A formation energy exchanges atoms with double hcp La and hcp Hf. A solid element has its r²SCAN structure and no spin, and a hybrid's energy for a metal is a doubtful zero. Edges and peaks count from the Fermi level, and the near atoms' places from the defect, with z rising through the oxide from interface 1 to 2. The barrier runs from the Fermi level to the oxide's conduction edge, and HSE06's is for its own relaxed stack. The bands' shift fades towards a far electrode because the two are shorted. A peak is one in the density of Kohn–Sham states on the oxide's atoms near the defect, between −5 and +2.8 eV, and isn't a charge transition level. An orbital of both spins that lay wholly on those atoms would count as two states. The defect's charge state counts from the clean site, and is inferred from the count of electrons, the spin and the electrode's gain of Bader electrons, where those agree. Other charge states are given if they were found within 0.7 eV in r²SCAN, or 0.35 in HSE06. The electrode's gain is a tenth to four fifths of the charge, since the oxide's polarisation offsets part of it, and its outer layer can take part.", "the_site_in_the_clean_stack_in_r²SCAN": [{"atom": "Hf206", "bonds_angstrom": ["O 2.03", "O 2.06", "O 2.13", "O 2.14", "O 2.14", "O 2.25", "O 2.26"], "bader_charge": 2.73}], "formation_energy_eV": {"HSE06": 1.72, "LAK": 2.3, "r²SCAN": 2.01}, "inferred_charge_state": {"HSE06": "−1", "LAK": "−1", "r²SCAN": "−1"}, "electron_barrier_of_the_clean_interface_eV": {"HSE06": 2.16, "LAK": 2.04, "r²SCAN": 1.93}, "agreement_of_the_functionals": {"formation_energy": "the same sign in all, with a spread of 0.58 eV, or 29% of its mean size"}, "relaxed_structure": {"HSE06": {"bonds_angstrom": {"La305": {"O198": 2.24, "O222": 2.24, "O194": 2.31, "O210": 2.38, "O219": 2.41, "O216": 2.44, "O189": 2.46}}, "largest_move_of_a_host_atom_angstrom": {"within 5 Å": 0.28, "beyond": 0.09}, "near_atoms_angstrom": {"La305": [0.0, 0.0, 0.0], "O198": [0.27, 1.84, -1.25], "O222": [-0.94, 1.05, 1.74], "O194": [-1.34, -1.06, -1.55], "O210": [1.92, 1.14, 0.83], "O219": [1.39, -1.51, 1.26], "O216": [-1.48, -1.52, 1.21], "O189": [1.5, -1.05, -1.65], "Hf202": [1.88, 2.78, -0.38], "O186": [-2.46, 1.62, -1.78], "Hf226": [-2.61, -0.04, 2.26], "Hf184": [0.0, -2.35, -2.57], "Hf232": [0.0, -2.3, 2.65], "Hf225": [2.73, -0.03, 2.22], "Hf203": [2.66, -2.31, -0.36], "Hf204": [-2.67, -2.34, -0.36], "O199": [0.91, -3.37, -1.03]}}, "r²SCAN": {"bonds_angstrom": {"La305": {"O222": 2.24, "O198": 2.24, "O194": 2.31, "O210": 2.39, "O219": 2.42, "O216": 2.45, "O189": 2.46}}, "largest_move_of_a_host_atom_angstrom": {"within 5 Å": 0.31, "beyond": 0.06}}}, "electrons": {"HSE06": {"oxide_edges_nearest_the_defect_in_the_clean_stack_eV": {"valence": -3.52, "conduction": 2.16}, "those_edges_as_the_layer_of_defects_shifts_them_eV": {"valence": -3.14, "conduction": 2.54}, "peaks_that_it_adds_in_that_gap": "none found", "bader_electrons_gained_by_the_electrode": -0.36, "bader_charges": {"La305": 2.18, "O198": -1.35, "O222": -1.35, "O194": -1.4, "O210": -1.35, "O219": -1.4, "O216": -1.4}, "their_changes_from_the_clean_stack": {"O198": 0.01, "O222": 0.02, "O194": 0.02, "O210": 0.02, "O219": 0.01, "O216": 0.01}, "spin_on_the_near_atoms_muB": 0.0, "shift_of_the_oxide's_bands_eV_by_distance_from_that_interface": {"4 Å": 0.18, "7 Å": 0.33, "11 Å": 0.38, "15 Å": 0.28, "18 Å": 0.16}}, "LAK": {"oxide_edges_nearest_the_defect_in_the_clean_stack_eV": {"valence": -2.76, "conduction": 2.04}, "those_edges_as_the_layer_of_defects_shifts_them_eV": {"valence": -2.4, "conduction": 2.4}, "peaks_that_it_adds_in_that_gap": "none found", "bader_electrons_gained_by_the_electrode": -0.32, "bader_charges": {"La305": 2.17, "O222": -1.35, "O198": -1.35, "O194": -1.4, "O210": -1.35, "O219": -1.4, "O216": -1.4}, "their_changes_from_the_clean_stack": {"O222": 0.02, "O198": 0.02, "O194": 0.02, "O210": 0.02, "O219": 0.01, "O216": 0.01}, "spin_on_the_near_atoms_muB": 0.0, "shift_of_the_oxide's_bands_eV_by_distance_from_that_interface": {"4 Å": 0.16, "7 Å": 0.32, "11 Å": 0.36, "15 Å": 0.26, "18 Å": 0.14}}, "r²SCAN": {"oxide_edges_nearest_the_defect_in_the_clean_stack_eV": {"valence": -2.65, "conduction": 1.93}, "those_edges_as_the_layer_of_defects_shifts_them_eV": {"valence": -2.3, "conduction": 2.28}, "peaks_that_it_adds_in_that_gap": "none found", "bader_electrons_gained_by_the_electrode": -0.32, "bader_charges": {"La305": 2.14, "O222": -1.32, "O198": -1.32, "O194": -1.37, "O210": -1.32, "O219": -1.38, "O216": -1.38}, "their_changes_from_the_clean_stack": {"O222": 0.02, "O198": 0.02, "O194": 0.02, "O210": 0.02, "O219": 0.01, "O216": 0.01}, "spin_on_the_near_atoms_muB": 0.0, "shift_of_the_oxide's_bands_eV_by_distance_from_that_interface": {"4 Å": 0.15, "7 Å": 0.31, "11 Å": 0.35, "15 Å": 0.25, "18 Å": 0.13}}}, "run_times": ["search of the defect's forms with the learned potential PET-MAD (304 atoms): 266 s on 16 vCPUs (Intel Xeon).", "relaxation with r²SCAN (304 atoms): 142 s on 16 vCPUs (AMD EPYC).", "single point with r²SCAN, 2 runs (304 atoms): 328 to 661 s each on 32 vCPUs (AMD EPYC).", "relaxation with r²SCAN, 3 runs (304 atoms): 1,147 to 2,672 s each on 32 vCPUs (AMD EPYC 9755, Intel Xeon).", "relaxations with a learned potential, and not DFT (304 atoms): 13 s on one shared H100.", "single point with r²SCAN, 2 runs (304 atoms): 20 to 56 s each on one H100.", "single point with HSE06, 2 runs (304 atoms): 528 to 545 s each on one H200.", "relaxation with HSE06 (304 atoms): 57 s on one H200.", "run in the DFT code that needed a larger machine (304 atoms): 2,936 s on 60 vCPUs (Intel Xeon).", "relaxation with HSE06 (304 atoms): 1,306 s on one H100.", "single point with HSE06 (304 atoms): 523 s on one H100.", "single point with LAK (304 atoms): 719 s on 32 vCPUs (AMD EPYC).", "single point with LAK (304 atoms): 58 s on one H100."]}